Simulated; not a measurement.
{"material": "amorphous SiO₂/largely crystalline HfO₂ with an oxide layer of 75% Pr and 25% Sr", "family": "dipole layers between amorphous silica and largely crystalline hafnia", "design": {"dopant": "Sr", "codopant": "Pr", "share": 75}, "added_cations_1e14_per_cm2": {"Pr": 5.44, "Sr": 1.81}, "method": "Learned potentials made this structure. NEP89 quenched the two films, and PET-MAD relaxed them, and then, with every mass set to 25 u, melted the middle of the stack at 5000 K, held it at 3200 K for 4.5 ps, cooled it to 1400 K in 9 ps and then to 100 K, and relaxed it. r²SCAN in our DFT code at 500 eV (PAW, Γ point, dipole correction) then relaxed it for up to 12 steps, towards 0.12 eV/Å. Atoms tagged 0 stayed where the potentials put them, and those tagged 2 moved as one body. The undoped stacks' and crystalline oxides' values were calculated beforehand in our DFT code, with the same PAW files. A threshold shift is the vacuum step of a blank, which is the same stack with a layer of HfO₂, less this stack's. The learned potential is poor for open 4f shells, so it melted La in place of Pr, and only the DFT relaxation tells the two apart. There Pr is trivalent, with its 4f electrons held in the core, so their levels are left out of the gap.", "check_against_measurements": "This method missed its check: for six elements, differences between mean shifts were 0.32 V off, where 0.25 was allowed and predicting no change gives 0.44. That supports a large change's direction, and not its size. The other quantities are unchecked. No measured shift was compared for Pr. Measured with Sr alone, in other stacks: the most negative of five caps of unknown dose (Kirsch et al., Applied Physics Letters, 2008), whose shifts were 0.25 to 0.6 V in size (Sivasubramani et al., VLSI Symposium 2007).", "limits": "There is no silicon channel, gate metal or fixed charge, and the layer was put at the interface by hand. The potentials have no explicit long-range electrostatics. PET-MAD's energies favour large dipoles more than r²SCAN's do, so it probably exaggerates differences between layers. The slab's free faces can set its gap. The melt's height is fixed by an assumed volume for each oxide, which the added thickness mostly repeats.", "note": "This is one small glass. Its step scatters from glass to glass by 0.6 to 1.2 V, depending on the layer, so only the mean of many is a prediction. A state's shares are as our DFT code divides it among the atoms, and another division would give other shares.", "caution": "Some of these results are doubtful; see the notes after them.", "zero_of_the_shifts": "The blank only adds HfO₂ to HfO₂, which should shift nothing, yet its vacuum step lies 0.26 ± 0.05 V from that of the stack with no layer, for an unknown cause. So the zero of these shifts is unsure by about that much, and those from the blank were mostly more negative than the measured ones.", "threshold_shift_of_all_cells_V": {"mean": -0.801, "standard_error": 0.067, "cells": 128, "mean_from_the_stack_with_no_layer": -0.536}, "r2SCAN": {"vacuum_step_hafnia_less_silica_eV": -0.315, "slab_gap_eV": 4.142, "highest_filled_state_shares": {"O": 0.95, "Si": 0.0, "Hf": 0.05, "Pr": 0.0, "Sr": 0.0}, "lowest_empty_state_shares": {"O": 0.64, "Si": 0.16, "Hf": 0.11, "Pr": 0.07, "Sr": 0.02}, "threshold_shift_V": -1.38, "largest_force_left_eV_per_angstrom": 0.103, "dopants": {"Pr": {"effective_coordination_number": 5.44, "oxygen_bond_angstrom": 2.448, "share_of_its_oxygens_on_Si": 0.27, "share_of_its_oxygens_on_Hf": 0.73}, "Sr": {"effective_coordination_number": 5.48, "oxygen_bond_angstrom": 2.564, "share_of_its_oxygens_on_Si": 0.8, "share_of_its_oxygens_on_Hf": 0.3}}, "Si_O_Si_bridges": 43, "oxygens_on_one_Si": 10, "O_O_bonds": 0}, "structure_from_the_learned_potentials": {"cell_angstrom": [10.5, 10.5, 30.0], "elements": "O O O O O Si Si O O O O O O O Si O O Si O O O Si Si Si Si O O Si O O O Si O Si O O O O O O O Si O O O Si O Si O O Si Si O O Si O Si O O Si Si O O O Si O Si O O Si O Si O O O O Hf Hf O Hf Hf O O O O O O O O Hf O O Hf Hf O Hf O Hf Hf O O O Hf O Hf Hf O Hf O Hf O O O O Hf O Hf Hf O Hf O Hf O Hf O O O O O O O O O O O O O O O Hf Hf Hf O O Pr Pr O O Sr O O O O O O O Pr O Sr Pr O Pr Pr", "tags": "0001000011000001111000010111010011111001001001101011111011010011100111102112122122111112222121222111112112221121221212221112111222121122212121121111111111111111111", "positions_angstrom": [[8.595, 2.858, 5.442], [7.49, 2.323, 7.753], [4.572, 2.184, 8.037], [4.395, 5.994, 13.494], [8.938, 7.068, 8.694], [7.246, 3.088, 6.344], [4.482, 1.883, 6.448], [7.182, 4.684, 6.626], [7.698, 3.167, 11.679], [3.162, 1.244, 9.81], [0.291, 10.341, 8.107], [3.583, 8.041, 5.991], [9.866, 8.601, 6.401], [5.073, 6.066, 6.555], [10.054, 2.414, 6.045], [10.072, 4.597, 11.711], [2.941, 8.176, 13.054], [4.071, 2.604, 9.514], [3.398, 4.136, 9.882], [5.875, 2.416, 5.764], [7.478, 7.368, 6.592], [3.532, 6.531, 6.595], [8.811, 2.454, 8.675], [5.115, 5.43, 14.965], [6.568, 6.095, 7.129], [8.825, 3.839, 9.493], [2.601, 9.421, 10.761], [2.407, 1.181, 14.412], [2.935, 6.519, 8.115], [2.132, 5.652, 12.175], [10.207, 0.818, 5.707], [3.209, 9.513, 6.578], [1.944, 6.336, 14.604], [10.029, 8.757, 11.901], [0.768, 9.479, 12.684], [1.984, 2.693, 14.092], [9.047, 1.167, 9.604], [2.65, 5.409, 5.781], [6.499, 6.269, 8.75], [5.302, 2.621, 10.599], [4.184, 0.282, 6.203], [2.167, 3.931, 6.322], [1.098, 5.778, 9.886], [8.343, 9.506, 8.22], [10.048, 2.59, 7.655], [7.635, 6.906, 9.727], [6.918, 0.543, 11.145], [9.527, 10.202, 9.117], [7.913, 5.826, 10.931], [0.786, 3.398, 5.619], [2.867, 6.588, 13.339], [2.357, 9.524, 12.348], [9.948, 9.345, 10.401], [5.05, 9.827, 9.847], [0.656, 5.788, 11.448], [2.064, 4.099, 7.956], [3.486, 10.115, 9.587], [5.803, 2.084, 13.097], [1.741, 9.798, 5.983], [8.601, 4.329, 11.005], [8.673, 8.107, 7.425], [3.147, 9.31, 8.181], [10.494, 7.186, 11.822], [4.496, 6.417, 16.099], [6.204, 9.556, 10.971], [3.262, 2.797, 5.917], [2.335, 5.307, 9.027], [7.155, 8.313, 10.373], [5.66, 9.038, 12.369], [6.473, 2.032, 11.662], [4.525, 3.962, 15.107], [0.245, 10.005, 6.517], [3.898, 2.764, 24.491], [5.339, 2.879, 20.918], [8.085, 0.424, 16.004], [1.457, 2.764, 24.551], [4.642, 1.1, 20.111], [2.606, 4.513, 24.126], [9.106, 8.013, 22.537], [4.977, 8.104, 16.969], [0.018, 6.262, 23.027], [9.147, 9.768, 24.487], [7.555, 3.178, 17.157], [10.331, 6.123, 20.896], [10.119, 4.087, 15.894], [1.798, 8.262, 19.653], [6.244, 9.1, 15.81], [9.146, 2.768, 24.49], [6.705, 2.765, 24.544], [2.605, 1.013, 24.125], [6.386, 1.016, 22.726], [3.007, 2.718, 20.012], [7.852, 4.515, 24.118], [0.938, 6.408, 19.116], [1.457, 9.762, 24.55], [0.02, 2.765, 23.021], [9.109, 1.021, 22.533], [8.553, 0.892, 20.335], [6.802, 3.297, 18.971], [5.137, 6.314, 20.918], [1.629, 2.309, 17.291], [9.811, 7.591, 18.764], [2.605, 8.012, 24.127], [3.152, 9.019, 16.734], [0.158, 9.46, 19.122], [5.268, 6.266, 23.017], [6.382, 4.516, 22.727], [7.853, 8.014, 24.119], [9.001, 7.785, 15.634], [8.224, 9.168, 16.928], [3.858, 1.016, 22.539], [7.988, 5.106, 19.197], [6.706, 6.266, 24.542], [3.899, 9.768, 24.497], [4.086, 4.482, 20.358], [3.857, 8.019, 22.54], [3.696, 7.857, 20.431], [7.855, 1.016, 24.117], [1.134, 1.014, 22.735], [0.021, 9.763, 23.02], [0.408, 4.322, 18.933], [9.463, 4.368, 20.444], [4.907, 8.044, 18.927], [5.268, 2.765, 23.018], [7.084, 7.492, 17.634], [5.14, 4.328, 18.707], [6.602, 1.202, 19.49], [1.132, 4.516, 22.74], [1.459, 6.263, 24.558], [3.901, 6.266, 24.494], [6.708, 5.693, 14.851], [6.706, 9.766, 24.545], [10.092, 10.021, 20.911], [3.678, 1.169, 15.436], [9.103, 4.521, 22.534], [3.855, 4.519, 22.537], [9.147, 6.264, 24.498], [1.214, 6.422, 17.147], [1.134, 8.009, 22.738], [1.192, 2.305, 19.309], [5.267, 9.766, 23.021], [2.768, 0.465, 17.15], [8.081, 2.878, 20.516], [6.384, 8.016, 22.728], [8.476, 5.472, 16.645], [0.896, 8.258, 15.611], [4.772, 9.73, 20.873], [8.279, 9.651, 19.05], [3.821, 3.474, 12.693], [10.294, 9.726, 17.125], [2.766, 5.955, 19.952], [1.327, 0.326, 15.294], [8.739, 8.897, 12.784], [1.795, 0.334, 19.01], [9.803, 1.357, 18.834], [0.091, 2.724, 20.96], [9.812, 1.776, 16.387], [4.385, 0.938, 18.138], [5.993, 1.739, 15.528], [1.906, 4.404, 16.07], [2.877, 0.395, 13.026], [7.419, 7.504, 19.849], [7.021, 7.983, 13.83]]}, "structure_after_r2SCAN": {"cell_angstrom": [10.5, 10.5, 30.0], "elements": "O O O O O Si Si O O O O O O O Si O O Si O O O Si Si Si Si O O Si O O O Si O Si O O O O O O O Si O O O Si O Si O O Si Si O O Si O Si O O Si Si O O O Si O Si O O Si O Si O O O O Hf Hf O Hf Hf O O O O O O O O Hf O O Hf Hf O Hf O Hf Hf O O O Hf O Hf Hf O Hf O Hf O O O O Hf O Hf Hf O Hf O Hf O Hf O O O O O O O O O O O O O O O Hf Hf Hf O O Pr Pr O O Sr O O O O O O O Pr O Sr Pr O Pr Pr", "tags": "0001000011000001111000010111010011111001001001101011111011010011100111102112122122111112222121222111112112221121221212221112111222121122212121121111111111111111111", "positions_angstrom": [[8.595, 2.858, 5.442], [7.49, 2.323, 7.753], [4.572, 2.184, 8.037], [4.152, 6.017, 13.64], [8.938, 7.068, 8.694], [7.246, 3.088, 6.344], [4.482, 1.883, 6.448], [7.182, 4.684, 6.626], [7.624, 3.159, 11.685], [3.106, 1.262, 9.775], [0.291, 10.341, 8.107], [3.583, 8.041, 5.991], [9.866, 8.601, 6.401], [5.073, 6.066, 6.555], [10.054, 2.414, 6.045], [10.009, 4.56, 11.699], [2.829, 8.186, 13.019], [4.045, 2.604, 9.514], [3.39, 4.154, 9.872], [5.875, 2.416, 5.764], [7.478, 7.368, 6.592], [3.532, 6.531, 6.595], [8.811, 2.454, 8.675], [4.782, 5.429, 15.123], [6.568, 6.095, 7.129], [8.782, 3.832, 9.493], [2.484, 9.487, 10.775], [2.042, 1.214, 14.443], [2.935, 6.519, 8.115], [2.02, 5.641, 12.202], [10.207, 0.818, 5.707], [3.209, 9.513, 6.578], [1.608, 6.437, 14.584], [9.88, 8.692, 11.914], [0.608, 9.399, 12.724], [1.695, 2.74, 14.081], [9.045, 1.168, 9.596], [2.65, 5.409, 5.781], [6.499, 6.269, 8.75], [5.245, 2.602, 10.617], [4.184, 0.282, 6.203], [2.167, 3.931, 6.322], [1.071, 5.734, 9.866], [8.343, 9.506, 8.22], [10.048, 2.59, 7.655], [7.62, 6.92, 9.733], [6.857, 0.533, 11.214], [9.527, 10.202, 9.117], [7.868, 5.816, 10.919], [0.786, 3.398, 5.619], [2.647, 6.625, 13.392], [2.193, 9.534, 12.366], [9.851, 9.364, 10.438], [4.983, 9.839, 9.898], [0.58, 5.756, 11.416], [2.064, 4.099, 7.956], [3.427, 10.126, 9.611], [5.689, 2.107, 13.129], [1.741, 9.798, 5.983], [8.532, 4.312, 11.006], [8.673, 8.107, 7.425], [3.147, 9.31, 8.181], [10.394, 7.153, 11.71], [4.072, 6.365, 16.248], [6.15, 9.54, 11.011], [3.262, 2.797, 5.917], [2.335, 5.307, 9.027], [7.104, 8.327, 10.342], [5.58, 8.986, 12.376], [6.389, 2.026, 11.707], [4.237, 3.936, 15.17], [0.245, 10.005, 6.517], [3.41, 2.814, 24.546], [4.884, 2.932, 20.974], [7.613, 0.393, 16.116], [0.968, 2.814, 24.607], [4.185, 1.141, 20.164], [2.118, 4.563, 24.181], [8.618, 8.063, 22.592], [4.538, 8.105, 17.016], [-0.471, 6.312, 23.082], [8.659, 9.818, 24.543], [7.17, 3.208, 17.266], [9.898, 6.171, 20.937], [9.672, 4.057, 15.866], [1.341, 8.296, 19.689], [5.826, 9.011, 15.809], [8.658, 2.817, 24.545], [6.217, 2.815, 24.6], [2.117, 1.063, 24.18], [5.898, 1.065, 22.782], [2.555, 2.764, 20.049], [7.364, 4.564, 24.174], [0.48, 6.444, 19.136], [0.968, 9.811, 24.605], [-0.469, 2.815, 23.076], [8.62, 1.071, 22.589], [8.089, 0.928, 20.403], [6.352, 3.347, 19.056], [4.684, 6.37, 20.969], [1.188, 2.361, 17.318], [9.335, 7.626, 18.804], [2.117, 8.062, 24.182], [2.687, 9.028, 16.769], [-0.281, 9.504, 19.198], [4.779, 6.315, 23.072], [5.894, 4.565, 22.783], [7.364, 8.064, 24.174], [8.614, 7.78, 15.72], [7.81, 9.156, 17.039], [3.37, 1.065, 22.595], [7.522, 5.178, 19.291], [6.218, 6.316, 24.598], [3.411, 9.817, 24.552], [3.63, 4.528, 20.409], [3.369, 8.069, 22.596], [3.244, 7.9, 20.473], [7.367, 1.065, 24.172], [0.646, 1.064, 22.791], [-0.467, 9.812, 23.076], [-0.09, 4.363, 18.955], [9.019, 4.42, 20.512], [4.467, 8.105, 18.978], [4.78, 2.815, 23.074], [6.639, 7.507, 17.688], [4.707, 4.392, 18.776], [6.14, 1.248, 19.557], [0.644, 4.566, 22.795], [0.97, 6.312, 24.613], [3.413, 6.315, 24.549], [6.377, 5.73, 15.063], [6.218, 9.816, 24.6], [9.638, 10.065, 20.975], [3.285, 1.179, 15.503], [8.615, 4.571, 22.59], [3.366, 4.569, 22.592], [8.659, 6.314, 24.554], [0.666, 6.424, 17.14], [0.646, 8.059, 22.794], [0.742, 2.364, 19.35], [4.779, 9.816, 23.077], [2.319, 0.493, 17.201], [7.652, 2.913, 20.57], [5.895, 8.066, 22.784], [8.117, 5.515, 16.82], [0.487, 8.306, 15.644], [4.294, 9.775, 20.926], [7.802, 9.674, 19.146], [3.656, 3.443, 12.769], [9.869, 9.762, 17.189], [2.322, 5.992, 19.945], [0.907, 0.385, 15.288], [8.597, 8.726, 12.814], [1.339, 0.387, 19.05], [9.36, 1.371, 18.902], [-0.339, 2.784, 21.008], [9.341, 1.797, 16.514], [3.924, 0.946, 18.199], [5.616, 1.761, 15.61], [1.388, 4.419, 15.995], [2.606, 0.427, 13.078], [6.933, 7.515, 19.933], [6.799, 7.925, 13.962]]}, "notes_on_the_results": {"known_limit": "Where our DFT code holds a lanthanide's 4f shell in the core, it uses pslibrary's PAW files with an added f projector. That projector was set by agreement with VASP, so a repeat in VASP isn't wholly independent. "}, "run_times": ["melt and quench of 2 cells with the learned potential PET-MAD, 64 runs (163 atoms): 2,326 to 5,967 s each on 4 vCPUs (AMD EPYC, Intel Xeon).", "r²SCAN relaxation in our DFT code, 128 runs (163 atoms): 181 to 1,067 s each on 16 vCPUs (AMD EPYC, Intel Xeon).", "HSE06 single point in our DFT code, 4 runs (163 atoms): 485 to 1,467 s each on 16 vCPUs (AMD EPYC, Intel Xeon)."]}